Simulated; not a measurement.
{"formula": "ErIrSn", "space_group": "P-62m", "property": "optical response and colour of a metal", "method": {"name": "r²SCAN", "program": "our DFT code", "known_error": "In our tests on 21 metals, its reflectance near 633 nm missed the measured one by 4 percentage points in the median, but by 19 to 28 in copper, TiN and AuAl₂, and in an earlier test by 38 in VN."}, "notes": ["The spectrum is that of independent particles, without local fields or spin–orbit coupling. The free electrons' damping isn't calculated, but taken as 0.1 eV. The transitions between bands are smeared by 0.1 eV, and their lifetimes, which would smooth peaks and dips, are left out.", "A reflectance is a flat surface's at normal incidence, and the colour is that of its mirror reflection in daylight. They and ε are means over polarisations. The film is free-standing and has that mean ε, and the sunlight is AM1.5G. The sphere is far smaller than the wavelength, and a value for a range is a mean over photon energy. The dip is the lowest clear local minimum from 390 to 750 nm, and its place is only rough.", "The 4f electrons of Er are held in the core, so every transition from or to them is missing.", "The lowest plasmon is taken as the first energy at which ε₁ rises through zero with an ε₂ under 2, or under 5 if that zero is sharp. The strongest peak of energy loss can lie far higher. Over 8 eV ε₁ often grazes zero, so the plasmon can be many eV wide, and another zero could have counted. Its energy hasn't been tested against measurement.", "The remaining notes are on the crystal's structure and ground state.", "Er is calculated as trivalent, with its 4f electrons held in the core, so their moment and levels are left out. Its PAW file is pslibrary's, regenerated with an added f projector that was set by agreement with VASP.", "The ground state's values with spin–orbit coupling are our DFT code's without it, plus the changes that VASP finds in r²SCAN, since our DFT code can't add it with our PAW files that hold 4f electrons in the core."], "caution": "The crystal's structure or ground state is in some doubt; see the notes after the results.", "structure": {"cell": {"a": 7.452, "c": 3.853}, "sites": [["Er", "3f", 0.4044, 0, 0], ["Ir", "1a", 0, 0, 0], ["Ir", "2d", "1/3", "2/3", 0.5], ["Sn", "3g", 0.7379, 0, 0.5]], "relaxed_in": "r²SCAN", "starting_structure": "a calculated one from the Materials Project"}, "values": {"unscreened_plasma_energy_of_free_electrons_eV": 3.63, "least_unscreened_plasma_energy_over_polarisations_eV": 2.94, "polarisation_of_plasmon_and_onset": "along c", "lowest_plasmon_eV": 16.23, "interband_onset_eV": null, "reflectance_percent": {"450 nm": 48, "550 nm": 43, "633 nm": 40, "650 nm": 40}, "permittivity_at_633_nm": {"ε1": 6.5, "ε2": 12}, "dip_in_reflectance": {"wavelength_nm": 630, "reflectance_percent": 40}, "interband_ε2": {"0.5 eV": 60, "0.75 eV": 26, "1 eV": 16, "1.25 eV": 15, "1.5 eV": 15, "2 eV": 12, "3 eV": 17, "5 eV": 10}, "colour_CIELAB": {"L*": 71, "a*": -1, "b*": -6, "C*": 6}, "sunlight_absorbed_by_an_opaque_piece_percent": 50, "daylight_through_a_10_nm_film_percent": 31, "width_of_hyperbolic_range_eV": 0.0, "absorption_of_a_small_sphere_in_water_um2_per_um3": {"400 to 700 nm": 11, "700 to 1350 nm": 7.3}, "mean_interband_ε2_from_800_to_2500_nm": 23}, "ground_state": {"method": "r²SCAN", "program": "our DFT code", "energy_above_hull_meV_per_atom": 0, "magnetic_order_without_4f_moments": "none"}, "notes_on_the_results": {"notes": ["The free electrons' plasma energy is 3.63 eV (2.9 across c and 4.7 along c). The plasmon is given for light polarised along c, where the crystal conducts best. That polarisation's ε₁ first rises through zero at 1.41 eV, but with an ε₂ of 15 that is too damped to count as a plasmon. The lowest zero that is sharp, or has little loss, is the plasmon at 16.23 eV.", "Up to 8 eV, the mean ε₂ of the transitions between bands has a local peak of 19 at 2.7 eV. For light polarised along c, the ε₂ of the transitions between bands is already over 1 at 0.3 eV, the lowest energy that is looked at, so no onset is given. A clear window, in which it stays under 1 just above the plasmon, is looked for only where the plasmon lies under 5 eV.", "At 633 nm, depending on the polarisation, it reflects 37% across c and 45% along c, a contrast of 9 points by the unrounded values.", "Between 0.5 and 5 eV, a small sphere of it in water absorbs with its most prominent peak at 1.87 eV, where its cross-section for each volume is 11 μm² per μm³ and ε is 4.6 + 12i for the polarisation that absorbs most. By 5 eV that cross-section has risen further, to 48. The sphere's plasmon needs ε₁ near −3.5 and a small ε₂.", "From 3.13 eV to 3.89 eV, ε₁ is negative for one polarisation and positive for another, and that is the widest of several such stretches. But to count as hyperbolic it has to be larger in size than ε₂ in both, and no such range is 0.05 eV wide. Within that stretch it comes nearest at 3.61 eV, where ε is 2.9 + 15i across c and −2.1 + 12i along c.", "The remaining notes are on the crystal's structure and ground state.", "Learned potentials relaxed some other structures of this formula and put them higher, and DFT didn't calculate them, so one may still be lower."]}, "run_times": {"this_property": ["Our DFT code, r²SCAN single point with independent-particle optics (9 atoms, 396 k-points, 84 empty bands): 22 min on 4 vCPUs (AMD EPYC)."]}}